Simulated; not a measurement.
{"formula": "LaHBrF", "space_group": "R-3m", "property": "relaxed structure and formation energy", "method": {"name": "r²SCAN+rVV10", "program": "dft", "known_error": "On layered crystals in our tests, it missed measured formation enthalpies by 0.08 eV per atom and volumes by 1.9% on average. Its competing phases and elements may have used any of our builds. Put on one zero, their energies agreed within 0.13 meV per atom in nine of ten, but about one magnetic run in fifty ended in another state."}, "notes": ["A learned potential took the relaxation's first steps, and DFT finished it. No distortion of lower symmetry was looked for, except any that an order of spins or orbitals brings, so the crystal may be unstable against one.", "The hull is built from a list of measured and predicted phases of these elements, in the same method. Most of those were relaxed by a learned potential and then loosely by DFT, which in a few left the potential's cell as it was.", "The formation energy leaves out zero-point energy, which matters with so much hydrogen.", "Our list of phases has no other structure of this formula, so none was compared.", "The gap of a halide in r²SCAN+rVV10 is typically 25 to 35% too narrow, by our tests."], "structure": {"cell": {"a": 4.049, "c": 32.221}, "sites": [["La", "6c", 0, 0, 0.1106], ["H", "6c", 0, 0, 0.4457], ["Br", "6c", 0, 0, 0.2852], ["F", "6c", 0, 0, 0.1874]], "relaxed_in": "r²SCAN+rVV10", "before_relaxation": {"source": "a calculated one, made by putting other elements into a structure from the Materials Project or the Crystallography Open Database and relaxing it with the learned potential PET-OMat", "space_group": "R-3m", "cell": {"a": 4.082, "c": 34.258}, "sites": [["La", "6c", 0, 0, 0.1133], ["H", "6c", 0, 0, 0.4473], ["Br", "6c", 0, 0, 0.2788], ["F", "6c", 0, 0, 0.1864]]}}, "values": {"formation_energy_eV_per_atom": -2.54, "energy_above_hull_meV_per_atom": 19, "cohesive_energy_eV_per_atom": 4.77, "band_gap_eV": 4.13, "gap_is_direct": false, "least_direct_gap_eV": 4.44, "density_g_per_cm3": 5.2, "volume_Å3_per_atom": 19.06, "magnetic_order": "none", "dimensions_of_bonding": 2, "is_polar": false, "nearest_neighbours_Å": {"La–H": 2.34, "La–F": 2.47, "La–Br": 3.08}, "neighbours": {"La": "3 H at 2.34 Å, 4 F (1 at 2.47 and 3 at 2.60 Å) and 3 Br at 3.08 Å", "H": "3 La at 2.34 Å", "Br": "3 La at 3.08 Å", "F": "4 La (1 at 2.47 and 3 at 2.60 Å)"}, "lowest_mixture_of_other_formulas": [{"formula": "LaF3", "space_group": "P6_3cm", "share_of_atoms": 0.333, "formation_energy_eV_per_atom": -4.559, "structure_is_from": "the Materials Project"}, {"formula": "LaH2Br", "space_group": "R-3m", "share_of_atoms": 0.333, "formation_energy_eV_per_atom": -1.284, "structure_is_by_analogy": true}, {"formula": "LaHBr2", "space_group": "P6_3/mmc", "share_of_atoms": 0.333, "formation_energy_eV_per_atom": -1.835, "structure_is_from": "the Materials Project"}], "energy_above_that_mixture_meV_per_atom": 19}, "notes_on_the_results": {"notes": ["Through its 3 H, 3 Br and 4 F, La shares faces with 6 La, and edges with 3 La.", "The strongest bonds, judged by their lengths, form layers, and the shortest contact between those is Br–Br at 3.89 Å.", "The formation energy is relative to double hcp La, H₂ molecules, solid Br₂ and F₂ molecules.", "No moments survive from a start with parallel spins.", "The band gap is indirect, from Γ to the zone-boundary point k = (0, 0.5, 1). The least direct gap lies at a point near k = (0.04, 0.06, 0.01). Here k is in the reciprocal axes of the conventional cell."]}, "run_times": {"relaxation_and_ground_state": ["The learned potential PET-MAD, first guess at the structure, which DFT may not use (8 atoms): 14 s on 4 vCPUs (Intel Xeon).", "r²SCAN+rVV10 single point (8 atoms, 100 k-points, spin-polarised): 19 s on 4 vCPUs (Intel Xeon).", "r²SCAN+rVV10 relaxation (8 atoms, 100 k-points, 7 steps): 11 s on 4 vCPUs (Intel Xeon).", "r²SCAN+rVV10 relaxation (8 atoms, 338 k-points, 2 steps): 7 s on 16 vCPUs (Intel Xeon).", "r²SCAN+rVV10 single point with band energies, 4 runs (8 atoms, 100 k-points): from 6 s (bands at 11 k-points) to 10 s (bands at 60 k-points) on 4 vCPUs (Intel Xeon), summing to 30 s.", "Together these used 6.8 vCPU-minutes."]}}